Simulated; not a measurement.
{"step": "SiH2I2* → SiH2I* + I*", "face": "Cu(111)", "about": "Part of a network of reactions for the thermal atomic layer deposition of Cu on itself. The slab was cut from the crystal at rev-vdW-DF2's lattice (a = 3.608 Å), and is 6.2 Å thick, with its lowest 50% of atoms held. In rev-vdW-DF2's tests of this slab with Cl, CO and an adatom, a finer k-mesh than the energies' moved an energy of adsorption by up to 0.02 eV (1.4%), a wider cell (where the site was the same) by 0.03 eV (2.2%), and more held layers by 0.04 eV (3.0%), where the percentages are of those energies' mean size.", "method": "Plane-wave PAW DFT in our DFT code. rev-vdW-DF2 made the structures and vibrations, from starts that learned potentials proposed, and r²SCAN+rVV10, optB88-vdW and RPBE are single points on those structures. optB88-vdW is close kin to rev-vdW-DF2, so their agreement shows little, and RPBE has no dispersion, so it binds large fragments too weakly. A star marks what is adsorbed. Each fragment is alone in its cell on a clean face, where a film that grows is crowded and rough. Energies are electronic, with no zero-point energy unless they say so. The slab is Cu64, with its lowest 32 atoms held, in a cell of 0.90 nm² by 22.5 Å, with a dipole correction. Its k-mesh is 2×2 shifted for structures and 4×4 shifted for energies, which are extrapolated from a Gaussian smearing of 0.2 eV. Each energy had a search for lower electronic states. rev-vdW-DF2's also tested for a magnet, and the other methods have spin only where it found one. Wavenumbers are with the slab held still, so by the reduced mass the stretch of a bond to one of its atoms is too low, by up to about half where that atom is much the lighter. Reactants and products are each at their lowest found, and apart, from runs that aren't among those timed here. For a metal complex that any cycle doses, a whole silane, H2, O2, O3 and N2O, that is only among the forms in which it lands from the gas. Free molecules and solids were relaxed in rev-vdW-DF2 too, in cells and meshes of their own, and each method has one cutoff for them and the slab. Atoms count as bonded within 1.22 times the sum of their covalent radii plus 0.1 Å, and hollows of different stacking aren't told apart.", "search": "The learned potential PET-MAD began 18 scans and 40 guesses with the bonds half made, and refined the lowest, which it also tried at 24 other places. Another learned potential climbed from 32 copies of the lowest tops. DFT tried 3 of the lowest paths, and a lower one may exist. Moves between sites and conformers are taken to be faster than the step. One calculator jumped between all these structures, which is the likely cause of any warning on its trajectory's energy.", "known_errors": ["Against 15 barriers of small molecules on Ru, Rh, Ir and NiAl, derived from measurements (three are those of functionals that match molecular beams, one of them RPBE), the mean absolute error was 0.41 eV (46% of the mean size) in rev-vdW-DF2, 0.50 (55%) in r²SCAN+rVV10, 0.35 (39%) in optB88-vdW and 0.16 (18%) in RPBE. On average rev-vdW-DF2 put the 7 from the gas 0.56 eV (77%) too low, the 5 splittings on the surface 0.29 eV (31%) too low and the 3 recombinations 0.28 eV (22%) too high. In rev-vdW-DF2, 29 differences between them of over 0.2 eV (0.87 on average) were 58% off, and 86% had the right sign. So rev-vdW-DF2 missed our pass mark (0.2 eV and 25%, with differences under 50% off and 85% right in sign). RPBE met it. Trends between faces are barely tested. No measured case had a halogen, a precursor or a large ligand, or was on Mo or a silicide.", "A random 162 steps were searched again on PET-MAD alone, about three times as hard and from another seed. In rev-vdW-DF2 its top was over 0.1 eV lower (about 14% of a typical barrier) in 24, and that much higher in 11. Only 10 of the lower ones were converged saddles that lead to the products, and those were at most 0.5 eV lower.", "As a test of the program alone, VASP made r²SCAN+rVV10 single points on the same structures for 1099 steps of smaller fragments without spin. Its barriers differed from our DFT code's by a mean 0.004 eV (0.6% of their mean size), and by at most 0.03."], "outcome": "The top is a saddle that was converged on DFT's forces, with a negative curvature along its mode. DFT relaxations from its two sides gave the structures before and after it. Those could stop at 0.05 eV/Å, so either may be a shelf and no true minimum.", "top_above_the_reactants_eV": {"rev-vdW-DF2": 0.03, "r²SCAN+rVV10": 0.04, "optB88-vdW": 0.02, "RPBE": 0.01, "range": "0.03 eV, of values near zero (0.02 eV without RPBE)"}, "top_above_the_free_molecule_eV": {"rev-vdW-DF2": -2.08, "r²SCAN+rVV10": -2.6, "optB88-vdW": -2.04, "RPBE": -0.69, "range": "1.91 eV, 103% of their mean size (0.56 eV without RPBE)", "signs": "agree"}, "rates": {"about": "By transition-state theory, at kT/h over the highest in free energy of the top and the two sides, with no tunnelling, diffusion or count of equivalent paths. Where two fragments meet, a constant is per site, and is to be multiplied by both coverages. The adsorbate's atoms vibrate harmonically on a rigid slab, with imaginary modes and those under 50 cm⁻¹ raised to that, which understates the entropy of what is loosely bound.", "°C": [200, 300, 400], "forward": {"rev-vdW-DF2_zero_point_change_to_the_top_eV": -0.01, "rev-vdW-DF2_prefactor_over_the_top_at_300_°C_per_s": "1.7e+12", "log10_rate_constant_per_s": {"rev-vdW-DF2": [12.0, 12.1, 12.1], "r²SCAN+rVV10": [11.9, 12.0, 12.0], "optB88-vdW": [12.1, 12.2, 12.2], "RPBE": [12.2, 12.2, 12.2], "range": [0.3, 0.2, 0.2], "range_without_RPBE": [0.2, 0.2, 0.2]}}, "backward": {"rev-vdW-DF2_zero_point_change_to_the_top_eV": 0.01, "rev-vdW-DF2_prefactor_over_the_top_at_300_°C_per_s": "9.7e+11", "log10_rate_constant_per_s": {"rev-vdW-DF2": [10.9, 11.1, 11.2], "r²SCAN+rVV10": [10.0, 10.3, 10.6], "optB88-vdW": [11.2, 11.3, 11.4], "RPBE": [10.5, 10.8, 10.9], "range": [1.2, 1.0, 0.8], "range_without_RPBE": [1.2, 1.0, 0.8]}}, "from_the_gas": {"about": "Of an ideal gas that is trapped at every collision, and then either leaves or takes this step, on 15 sites a nm².", "collisions_per_site_and_s_at_10_Pa": [4800.0, 4400.0, 4000.0], "log10_chance_per_collision": {"rev-vdW-DF2": [0.0, 0.0, 0.0], "r²SCAN+rVV10": [0.0, 0.0, 0.0], "optB88-vdW": [0.0, 0.0, 0.0], "RPBE": [0.0, 0.0, -0.1], "range": [0.0, 0.0, 0.1], "range_without_RPBE": [0.0, 0.0, 0.0]}}}, "in_rev-vdW-DF2": {"apart": {"SiH2I2*": "I to 3 Cu (×2); Si to 2 Cu", "I*": "I to 3 Cu", "SiH2I*": "Si to 3 Cu; I to 3 Cu"}, "along_the_path": {"before": {"eV_against_the_top_on_the_structures_mesh": -0.02, "parting_I1–Si2_Å": 2.95, "bonded": "I to 3 Cu (×2); Si to 2 Cu"}, "top": {"eV_against_the_top_on_the_structures_mesh": 0.0, "parting_I1–Si2_Å": 3.35, "bonded": "I to 2 Cu; Si to 2 Cu; I to 3 Cu"}, "after": {"eV_against_the_top_on_the_structures_mesh": -0.08, "parting_I1–Si2_Å": 4.07, "bonded": "I to 3 Cu (×2); Si to 3 Cu"}}, "at_the_top": {"bonds_to_the_slab_Å": {"I1–Cu(s)": [2.67, 2.67], "Si2–Cu(s)": [2.38, 2.42], "I5–Cu(s)": [2.79, 2.8, 2.84]}, "own_bonds_Å": {"Si2–H3": 1.5, "Si2–H4": 1.5, "Si2–I5": 2.83}, "bader_charge_e": -0.27, "bader_charges_e": {"I1": -0.27, "Si2": 1.52, "H3": -0.63, "H4": -0.63, "I5": -0.26}, "work_function_eV": {"clean": 5.02, "with_it": 4.69}, "d_band_centre_of_the_bonded_atoms_when_clean_eV": -2.44, "largest_move_of_a_slab_atom_Å": 0.06, "wavenumbers_cm-1": "24i 29 47 53 68 78 101 155 242 372 553 620 891 2103 2119", "structure_Å": "I1 0.00 0.00 2.35; Si2 -0.76 -3.25 2.09; H3 -1.91 -2.84 2.95; H4 0.41 -3.39 3.02; I5 -1.27 -6.01 2.41; Cu(s) 1.31 -0.07 0.03; Cu(s) -1.31 -0.05 0.02; Cu(s) -1.25 -4.44 0.04; Cu(s) 0.00 -2.29 0.05; Cu(s) -2.54 -6.68 0.02; Cu(s) 0.03 -6.70 0.03"}}, "doubts": ["Some of these results are doubtful; see the notes after them."], "notes_on_the_results": {"doubts": ["On PET-MAD the molecule broke as it landed in 56 of 112 tries, so it probably also has a faster way to split than this one."]}, "run_times": ["a search for a fragment's poses with the learned potential PET-MAD (69 atoms): 729 s on 16 vCPUs (Intel Xeon).", "a search for a step's saddles with the learned potential PET-MAD (69 atoms): 405 s on 16 vCPUs (Intel Xeon).", "rev-vdW-DF2 search for a saddle and its ends in our DFT code, with the learned potential PET-MAD choosing the steps, 2 runs (69 atoms): 340 to 1,096 s each on 16 vCPUs (AMD EPYC).", "rev-vdW-DF2 relaxation of a slab in our DFT code (64 atoms): 33 s on 16 vCPUs (AMD EPYC).", "rev-vdW-DF2 single point on a slab in our DFT code, with a search for lower electronic states, 3 runs (64 to 69 atoms): 61 to 339 s each on 16 vCPUs (AMD EPYC, Intel Xeon).", "r²SCAN+rVV10 single point on a slab in our DFT code, with a search for lower electronic states, 2 runs (64 to 69 atoms): 156 to 730 s each on 16 vCPUs (AMD EPYC, Intel Xeon).", "optB88-vdW single point on a slab in our DFT code, with a search for lower electronic states, 2 runs (64 to 69 atoms): 51 to 56 s each on 16 vCPUs (AMD EPYC).", "RPBE single point on a slab in our DFT code, with a search for lower electronic states, 2 runs (64 to 69 atoms): 42 to 69 s each on 16 vCPUs (AMD EPYC).", "searches for saddles and their ends with a learned potential, and not DFT (69 atoms): 17 s on one shared H100.", "rev-vdW-DF2 force constants of an adsorbate by finite differences in our DFT code (69 atoms): 613 s on 16 vCPUs (Intel Xeon)."]}